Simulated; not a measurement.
{"material": "amorphous Hf₀.₉Sc₀.₁O₁.₉₅ on 4H-SiC", "family": "amorphous insulators on GaN and silicon carbide", "design": {"channel": "4H-SiC", "host": "Hf", "guest": "Sc", "share": 0.1, "nitrogen": 0}, "what": "one periodic stack of amorphous Hf₀.₉Sc₀.₁O₁.₉₅ and 4H-SiC(0001), with two interfaces", "formula": "Hf32Sc4C120H24O82Si120", "method": "Quenched from the melt with the learned potential PET-MAD, and partly relaxed in r²SCAN with the channel's inner planes held. The barriers use this stack's line-up, HSE06 edges for the channel, and dielectric-dependent PBE0 edges for the vibrating glass. The channel is two mirrored halves, whose backs are capped with hydrogen and face each other across a gap.", "check_against_measurements": {"summary": "Barriers for holes were compared with 18 photoemission values from three groups, mostly of simple oxides on GaN. A change of insulator within one group's values was 0.63 eV off, against 1.03 eV for predicting no change, but among the metal oxides alone it was hardly better than predicting no change. Barriers for electrons failed the same check (1.6 eV off, no better than no change), and oxynitrides, the interface's own dipole and the other properties are unchecked.", "properties": {"barrier for holes": {"bar": "missed, with an error in a change of 0.63 eV, where 0.5 was allowed and predicting no change gives 1.03", "least_change_taken_as_resolved": "0.65 eV"}}, "failed": {"barrier for electrons": "an error in a change of 1.63 eV, against a bar of 0.50 and 1.60 for predicting no change"}}, "known_limit": "Against 12 measured cases on GaN and SiC, ten of this method's conduction edges were within about 0.8 eV, as often high as low. MgO's was about 3 eV too low, and that of an oxide of Al and Ti 1.5 eV too high. So a change in the barrier for electrons between insulators was no better than predicting none.", "caveats": ["By our own rule, a cell is partly crystallised if its cations' strongest Bragg peak is over half a perfect crystal's. Glassy ones have 0.15 to 0.4 of it, and some lie between.", "The hybrid's gaps of these glasses can miss those of real films by about 2 eV either way. Silica's is 9.9 eV against a measured 8.9 (Afanas'ev and Stesmans, 2000), and MgO's barriers on GaN are 2.3 eV for holes and 0.1 for electrons, against a measured 1.2 and 2.8 (Supardan and colleagues, 2019)."], "against_photoemission": "This very pair wasn't compared. In the check's HfO₂ on 4H-SiC, the insulator's conduction edge over the channel's valence edge is 0.23 eV above one group's measured value, and the barrier for holes is 0.57 eV above one group's measured value. This design may miss by another amount.", "quench_ps": 13.8, "partly_crystallised": false, "strongest_bragg_peak_of_the_cations": 0.274, "barriers_ev": {"electrons": 1.075, "holes": 1.85}, "r2scan_gap_at_one_k_point_ev": 3.02, "largest_force_left_ev_angstrom": 0.079, "structure_from_learned_potential": {"lattice_angstrom": [[9.228, 5.328, 0.0], [-9.228, 5.328, 0.0], [0.0, 0.0, 48.677]], "sites_fractional": [["Si", 0.0011, 0.5037, 0.5631], ["Si", 0.1678, 0.8351, 0.562], ["Si", 0.0017, 0.0047, 0.5633], ["Si", 0.1682, 0.3367, 0.5628], ["Si", 0.3336, 0.6697, 0.5627], ["Si", 0.3338, 0.1687, 0.5626], ["Si", 0.5038, 0.5036, 0.5623], ["Si", 0.6654, 0.837, 0.5635], ["Si", 0.5014, 0.0025, 0.5634], ["Si", 0.6707, 0.3398, 0.5639], ["Si", 0.8352, 0.672, 0.5627], ["Si", 0.8336, 0.17, 0.5635], ["C", 0.1664, 0.6681, 0.5497], ["C", 0.3348, 0.0032, 0.5501], ["C", 0.1678, 0.1703, 0.55], ["C", 0.3355, 0.502, 0.5503], ["C", 0.4993, 0.8353, 0.5498], ["C", 0.5022, 0.3354, 0.5506], ["C", 0.6676, 0.6704, 0.5501], ["C", 0.8348, 0.0039, 0.5507], ["C", 0.6689, 0.1721, 0.5507], ["C", 0.8354, 0.5043, 0.5502], ["C", 0.001, 0.8379, 0.5501], ["C", 0.0011, 0.3359, 0.5506], ["Si", 0.1664, 0.6668, 0.5111], ["Si", 0.3338, 0.0005, 0.5113], ["Si", 0.1666, 0.1671, 0.5112], ["Si", 0.3338, 0.5003, 0.5113], ["Si", 0.4998, 0.8336, 0.5114], ["Si", 0.5006, 0.3334, 0.5114], ["Si", 0.6666, 0.6674, 0.5113], ["Si", 0.8335, 0.0008, 0.5116], ["Si", 0.6671, 0.1677, 0.5116], ["Si", 0.8337, 0.5005, 0.5114], ["Si", 0.9999, 0.8342, 0.5113], ["Si", 1.0, 0.3335, 0.5114], ["C", 0.1667, 0.5, 0.4984], ["C", 0.3333, 0.8333, 0.4984], ["C", 0.1667, 1.0, 0.4984], ["C", 0.3333, 0.3333, 0.4984], ["C", 0.5, 0.6667, 0.4984], ["C", 0.5, 0.1667, 0.4984], ["C", 0.6667, 0.5, 0.4984], ["C", 0.8333, 0.8333, 0.4984], ["C", 0.6667, 1.0, 0.4984], ["C", 0.8333, 0.3333, 0.4984], ["C", 0.0, 0.6667, 0.4984], ["C", 0.0, 0.1667, 0.4984], ["Si", 0.1667, 0.5, 0.4595], ["Si", 0.3333, 0.8333, 0.4595], ["Si", 0.1667, 1.0, 0.4595], ["Si", 0.3333, 0.3333, 0.4595], ["Si", 0.5, 0.6667, 0.4595], ["Si", 0.5, 0.1667, 0.4595], ["Si", 0.6667, 0.5, 0.4595], ["Si", 0.8333, 0.8333, 0.4595], ["Si", 0.6667, 1.0, 0.4595], ["Si", 0.8333, 0.3333, 0.4595], ["Si", 0.0, 0.6667, 0.4595], ["Si", 0.0, 0.1667, 0.4595], ["C", 0.1667, 0.6667, 0.4466], ["C", 0.3333, 0.0, 0.4466], ["C", 0.1667, 0.1667, 0.4466], ["C", 0.3333, 0.5, 0.4466], ["C", 0.5, 0.8333, 0.4466], ["C", 0.5, 0.3333, 0.4466], ["C", 0.6667, 0.6667, 0.4466], ["C", 0.8333, 0.0, 0.4466], ["C", 0.6667, 0.1667, 0.4466], ["C", 0.8333, 0.5, 0.4466], ["C", 0.0, 0.8333, 0.4466], ["C", 0.0, 0.3333, 0.4466], ["Si", 0.1667, 0.6667, 0.4078], ["Si", 0.3333, 0.0, 0.4078], ["Si", 0.1667, 0.1667, 0.4078], ["Si", 0.3333, 0.5, 0.4078], ["Si", 0.5, 0.8333, 0.4078], ["Si", 0.5, 0.3333, 0.4078], ["Si", 0.6667, 0.6667, 0.4078], ["Si", 0.8333, 0.0, 0.4078], ["Si", 0.6667, 0.1667, 0.4078], ["Si", 0.8333, 0.5, 0.4078], ["Si", 0.0, 0.8333, 0.4078], ["Si", 0.0, 0.3333, 0.4078], ["C", 1.0, 0.5, 0.395], ["C", 0.1667, 0.8333, 0.395], ["C", 0.0, 0.0, 0.395], ["C", 0.1667, 0.3333, 0.395], ["C", 0.3333, 0.6667, 0.395], ["C", 0.3333, 0.1667, 0.395], ["C", 0.5, 0.5, 0.395], ["C", 0.6667, 0.8333, 0.395], ["C", 0.5, 1.0, 0.395], ["C", 0.6667, 0.3333, 0.395], ["C", 0.8333, 0.6667, 0.395], ["C", 0.8333, 0.1667, 0.395], ["Si", 1.0, 0.5, 0.3561], ["Si", 0.1667, 0.8333, 0.3561], ["Si", 0.0, 0.0, 0.3561], ["Si", 0.1667, 0.3333, 0.3561], ["Si", 0.3333, 0.6667, 0.3561], ["Si", 0.3333, 0.1667, 0.3561], ["Si", 0.5, 0.5, 0.3561], ["Si", 0.6667, 0.8333, 0.3561], ["Si", 0.5, 1.0, 0.3561], ["Si", 0.6667, 0.3333, 0.3561], ["Si", 0.8333, 0.6667, 0.3561], ["Si", 0.8333, 0.1667, 0.3561], ["C", 0.1667, 0.6667, 0.3431], ["C", 0.3333, 0.0, 0.3431], ["C", 0.1667, 0.1667, 0.3431], ["C", 0.3333, 0.5, 0.3431], ["C", 0.5, 0.8333, 0.3431], ["C", 0.5, 0.3333, 0.3431], ["C", 0.6667, 0.6667, 0.3431], ["C", 0.8333, 0.0, 0.3431], ["C", 0.6667, 0.1667, 0.3431], ["C", 0.8333, 0.5, 0.3431], ["C", 0.0, 0.8333, 0.3431], ["C", 0.0, 0.3333, 0.3431], ["H", 0.1667, 0.6667, 0.3211], ["H", 0.3333, 0.0, 0.3211], ["H", 0.1667, 0.1667, 0.3211], ["H", 0.3333, 0.5, 0.3211], ["H", 0.5, 0.8333, 0.3211], ["H", 0.5, 0.3333, 0.3211], ["H", 0.6667, 0.6667, 0.3211], ["H", 0.8333, 0.0, 0.3211], ["H", 0.6667, 0.1667, 0.3211], ["H", 0.8333, 0.5, 0.3211], ["H", 0.0, 0.8333, 0.3211], ["H", 0.0, 0.3333, 0.3211], ["Si", 0.9928, 0.4987, 0.9997], ["Si", 0.1638, 0.8324, 0.9995], ["Si", 0.0013, 0.0026, 0.0006], ["Si", 0.1677, 0.3368, 0.9982], ["Si", 0.3338, 0.6673, 0.999], ["Si", 0.3332, 0.1648, 0.0019], ["Si", 0.4978, 0.502, 0.9997], ["Si", 0.6679, 0.8374, 0.9995], ["Si", 0.5001, 0.0022, 0.9996], ["Si", 0.6658, 0.3374, 0.0], ["Si", 0.8318, 0.6725, 0.0018], ["Si", 0.8352, 0.1676, 0.001], ["C", 0.1641, 0.6652, 0.0115], ["C", 0.3318, 0.9973, 0.0132], ["C", 0.1672, 0.1698, 0.0127], ["C", 0.3324, 0.5015, 0.0125], ["C", 0.5, 0.8351, 0.0122], ["C", 0.499, 0.3352, 0.013], ["C", 0.6631, 0.6689, 0.013], ["C", 0.8339, 0.0008, 0.0133], ["C", 0.6673, 0.1698, 0.0124], ["C", 0.8311, 0.5028, 0.0134], ["C", 0.0013, 0.8367, 0.0135], ["C", 0.0009, 0.3363, 0.0125], ["Si", 0.1662, 0.6662, 0.0512], ["Si", 0.3329, 0.999, 0.0519], ["Si", 0.1666, 0.1676, 0.0516], ["Si", 0.333, 0.5002, 0.0514], ["Si", 0.5, 0.8335, 0.0513], ["Si", 0.5, 0.334, 0.0518], ["Si", 0.6655, 0.667, 0.0518], ["Si", 0.8333, 0.9998, 0.0519], ["Si", 0.6666, 0.1672, 0.0515], ["Si", 0.833, 0.5002, 0.052], ["Si", 0.0007, 0.8342, 0.052], ["Si", 0.0007, 0.3343, 0.0515], ["C", 0.1667, 0.5, 0.0645], ["C", 0.3333, 0.8333, 0.0645], ["C", 0.1667, 1.0, 0.0645], ["C", 0.3333, 0.3333, 0.0645], ["C", 0.5, 0.6667, 0.0645], ["C", 0.5, 0.1667, 0.0645], ["C", 0.6667, 0.5, 0.0645], ["C", 0.8333, 0.8333, 0.0645], ["C", 0.6667, 1.0, 0.0645], ["C", 0.8333, 0.3333, 0.0645], ["C", 0.0, 0.6667, 0.0645], ["C", 0.0, 0.1667, 0.0645], ["Si", 0.1667, 0.5, 0.1035], ["Si", 0.3333, 0.8333, 0.1035], ["Si", 0.1667, 1.0, 0.1035], ["Si", 0.3333, 0.3333, 0.1035], ["Si", 0.5, 0.6667, 0.1035], ["Si", 0.5, 0.1667, 0.1035], ["Si", 0.6667, 0.5, 0.1035], ["Si", 0.8333, 0.8333, 0.1035], ["Si", 0.6667, 1.0, 0.1035], ["Si", 0.8333, 0.3333, 0.1035], ["Si", 0.0, 0.6667, 0.1035], ["Si", 0.0, 0.1667, 0.1035], ["C", 0.1667, 0.6667, 0.1164], ["C", 0.3333, 0.0, 0.1164], ["C", 0.1667, 0.1667, 0.1164], ["C", 0.3333, 0.5, 0.1164], ["C", 0.5, 0.8333, 0.1164], ["C", 0.5, 0.3333, 0.1164], ["C", 0.6667, 0.6667, 0.1164], ["C", 0.8333, 0.0, 0.1164], ["C", 0.6667, 0.1667, 0.1164], ["C", 0.8333, 0.5, 0.1164], ["C", 0.0, 0.8333, 0.1164], ["C", 0.0, 0.3333, 0.1164], ["Si", 0.1667, 0.6667, 0.1552], ["Si", 0.3333, 0.0, 0.1552], ["Si", 0.1667, 0.1667, 0.1552], ["Si", 0.3333, 0.5, 0.1552], ["Si", 0.5, 0.8333, 0.1552], ["Si", 0.5, 0.3333, 0.1552], ["Si", 0.6667, 0.6667, 0.1552], ["Si", 0.8333, 0.0, 0.1552], ["Si", 0.6667, 0.1667, 0.1552], ["Si", 0.8333, 0.5, 0.1552], ["Si", 0.0, 0.8333, 0.1552], ["Si", 0.0, 0.3333, 0.1552], ["C", 1.0, 0.5, 0.168], ["C", 0.1667, 0.8333, 0.168], ["C", 0.0, 0.0, 0.168], ["C", 0.1667, 0.3333, 0.168], ["C", 0.3333, 0.6667, 0.168], ["C", 0.3333, 0.1667, 0.168], ["C", 0.5, 0.5, 0.168], ["C", 0.6667, 0.8333, 0.168], ["C", 0.5, 1.0, 0.168], ["C", 0.6667, 0.3333, 0.168], ["C", 0.8333, 0.6667, 0.168], ["C", 0.8333, 0.1667, 0.168], ["Si", 1.0, 0.5, 0.2069], ["Si", 0.1667, 0.8333, 0.2069], ["Si", 0.0, 0.0, 0.2069], ["Si", 0.1667, 0.3333, 0.2069], ["Si", 0.3333, 0.6667, 0.2069], ["Si", 0.3333, 0.1667, 0.2069], ["Si", 0.5, 0.5, 0.2069], ["Si", 0.6667, 0.8333, 0.2069], ["Si", 0.5, 1.0, 0.2069], ["Si", 0.6667, 0.3333, 0.2069], ["Si", 0.8333, 0.6667, 0.2069], ["Si", 0.8333, 0.1667, 0.2069], ["C", 0.1667, 0.6667, 0.2199], ["C", 0.3333, 0.0, 0.2199], ["C", 0.1667, 0.1667, 0.2199], ["C", 0.3333, 0.5, 0.2199], ["C", 0.5, 0.8333, 0.2199], ["C", 0.5, 0.3333, 0.2199], ["C", 0.6667, 0.6667, 0.2199], ["C", 0.8333, 0.0, 0.2199], ["C", 0.6667, 0.1667, 0.2199], ["C", 0.8333, 0.5, 0.2199], ["C", 0.0, 0.8333, 0.2199], ["C", 0.0, 0.3333, 0.2199], ["H", 0.1667, 0.6667, 0.2418], ["H", 0.3333, 0.0, 0.2418], ["H", 0.1667, 0.1667, 0.2418], ["H", 0.3333, 0.5, 0.2418], ["H", 0.5, 0.8333, 0.2418], ["H", 0.5, 0.3333, 0.2418], ["H", 0.6667, 0.6667, 0.2418], ["H", 0.8333, 0.0, 0.2418], ["H", 0.6667, 0.1667, 0.2418], ["H", 0.8333, 0.5, 0.2418], ["H", 0.0, 0.8333, 0.2418], ["H", 0.0, 0.3333, 0.2418], ["O", 0.7278, 0.0934, 0.922], ["Hf", 0.3617, 0.1822, 0.6737], ["Hf", 0.6917, 0.5458, 0.6239], ["Hf", 0.6698, 0.4022, 0.8853], ["O", 0.6714, 0.79, 0.7432], ["O", 0.6619, 0.6734, 0.6477], ["O", 0.2717, 0.2675, 0.7688], ["O", 0.4022, 0.5897, 0.7758], ["O", 0.0066, 0.0848, 0.7322], ["O", 0.169, 0.3421, 0.9649], ["Hf", 0.1546, 0.9717, 0.6211], ["Hf", 0.8426, 0.5628, 0.9401], ["Sc", 0.5338, 0.6916, 0.9353], ["O", 0.8266, 0.4006, 0.9118], ["O", 0.0871, 0.8795, 0.7435], ["O", 0.0052, 0.0043, 0.9666], ["O", 0.3952, 0.0388, 0.6978], ["O", 0.2541, 0.4969, 0.7286], ["O", 0.6635, 0.8468, 0.5963], ["Hf", 0.2809, 0.9112, 0.7318], ["O", 0.4935, 0.4993, 0.9656], ["O", 0.3144, 0.7563, 0.748], ["O", 0.772, 0.4413, 0.8488], ["O", 0.952, 0.7042, 0.9122], ["O", 0.9625, 0.4879, 0.9654], ["Hf", 0.9308, 0.4979, 0.8183], ["O", 0.5081, 0.5776, 0.7009], ["O", 0.0203, 0.1084, 0.8083], ["O", 0.4119, 0.517, 0.91], ["O", 0.1942, 0.1706, 0.6446], ["O", 0.8332, 0.1744, 0.5981], ["Hf", 0.2043, 0.5646, 0.7689], ["O", 0.3164, 0.6555, 0.5958], ["O", 0.3389, 0.1562, 0.9682], ["O", 0.8406, 0.3589, 0.7901], ["Sc", 0.2363, 0.7179, 0.9358], ["O", 0.6655, 0.5926, 0.8741], ["O", 0.1641, 0.6821, 0.6503], ["Hf", 0.9756, 0.6983, 0.6732], ["O", 0.0006, 0.4966, 0.5971], ["O", 0.2816, 0.2197, 0.9241], ["O", 0.4721, 0.3138, 0.8703], ["O", 0.3232, 0.5012, 0.6441], ["O", 0.8467, 0.1644, 0.9677], ["O", 0.1891, 0.3441, 0.8793], ["Sc", 0.9863, 0.1537, 0.6271], ["Hf", 0.7003, 0.5883, 0.8316], ["Hf", 0.46, 0.6761, 0.7289], ["O", 0.135, 0.5907, 0.8036], ["O", 0.2808, 0.2424, 0.703], ["Hf", 0.8933, 0.8686, 0.7338], ["O", 0.3401, 0.0572, 0.7598], ["O", 0.3415, 0.6702, 0.9653], ["O", 0.3175, 0.0087, 0.6477], ["O", 0.5836, 0.4466, 0.801], ["O", 0.4902, 0.3522, 0.6483], ["O", 0.5019, 0.0091, 0.9662], ["Hf", 0.3396, 0.343, 0.6211], ["O", 0.9252, 0.7429, 0.8539], ["Hf", 0.3355, 0.8569, 0.6702], ["O", 0.1732, 0.3409, 0.5975], ["Hf", 0.0698, 0.2074, 0.8474], ["Hf", 0.1823, 0.2844, 0.7338], ["O", 0.5415, 0.2162, 0.9148], ["Sc", 0.7015, 0.8478, 0.7844], ["O", 0.1659, 0.8382, 0.5953], ["O", 0.1196, 0.5, 0.9239], ["O", 0.7321, 0.0374, 0.7844], ["O", 0.0038, 0.9688, 0.9155], ["O", 0.8321, 0.6843, 0.9687], ["O", 0.2716, 0.3091, 0.832], ["Hf", 0.4049, 0.4496, 0.8681], ["Hf", 0.9621, 0.8806, 0.8226], ["O", 0.6625, 0.3497, 0.9661], ["Hf", 0.8478, 0.9985, 0.9373], ["Hf", 0.1704, 0.5432, 0.6242], ["Hf", 0.1595, 0.0395, 0.775], ["O", 0.8756, 0.7403, 0.7023], ["O", 0.7382, 0.7896, 0.8208], ["Hf", 0.4851, 0.3267, 0.9416], ["O", 0.6861, 0.3627, 0.5981], ["O", 0.0084, 0.8464, 0.6478], ["Hf", 0.4927, 0.6561, 0.6657], ["O", 0.1611, 0.9518, 0.8088], ["O", 0.0171, 0.0183, 0.5974], ["O", 0.0662, 0.3438, 0.7645], ["O", 0.832, 0.5115, 0.648], ["O", 0.4754, 0.8223, 0.6461], ["O", 0.6517, 0.5005, 0.9224], ["O", 0.4828, 0.566, 0.8338], ["Hf", 0.516, 0.0205, 0.9265], ["O", 0.9625, 0.3009, 0.8321], ["O", 0.5093, 0.493, 0.597], ["Hf", 0.8759, 0.8057, 0.8882], ["Hf", 0.9089, 0.3136, 0.9358], ["O", 0.16, 0.7831, 0.6965], ["Hf", 0.8166, 0.3301, 0.6267], ["Hf", 0.64, 0.9774, 0.6238], ["O", 0.2874, 0.9307, 0.9203], ["Hf", 0.2066, 0.3676, 0.9226], ["O", 0.0054, 0.3497, 0.6407], ["O", 0.3223, 0.1717, 0.5967], ["O", 0.9088, 0.8882, 0.7762], ["O", 0.4381, 0.7793, 0.6965], ["O", 0.4417, 0.8041, 0.9198], ["O", 0.1582, 0.8306, 0.9656], ["Hf", 0.1739, 0.008, 0.9389], ["O", 0.6787, 0.8478, 0.9655], ["O", 0.8198, 0.0172, 0.644], ["O", 0.9959, 0.2042, 0.92], ["O", 0.8274, 0.6713, 0.5962], ["Hf", 0.909, 0.2162, 0.7922], ["O", 0.6652, 0.1625, 0.6434], ["O", 0.7239, 0.82, 0.9136], ["Hf", 0.3974, 0.4255, 0.8003], ["O", 0.8835, 0.6492, 0.8072], ["O", 0.5123, 0.0068, 0.5961], ["O", 0.9665, 0.9971, 0.8596]]}, "structure_after_r2scan": {"lattice_angstrom": [[9.228, 5.328, 0.0], [-9.228, 5.328, 0.0], [0.0, 0.0, 48.677]], "sites_fractional": [["Si", 0.0009, 0.5011, 0.5629], ["Si", 0.1677, 0.8325, 0.5619], ["Si", 0.0015, 0.0018, 0.5632], ["Si", 0.1682, 0.3343, 0.5627], ["Si", 0.3337, 0.6675, 0.5626], ["Si", 0.3333, 0.1655, 0.5624], ["Si", 0.5033, 0.5008, 0.5623], ["Si", 0.6653, 0.8344, 0.5633], ["Si", 0.5013, 0.0001, 0.5634], ["Si", 0.6704, 0.337, 0.5636], ["Si", 0.835, 0.6694, 0.5626], ["Si", 0.8335, 0.1671, 0.5633], ["C", 0.1665, 0.666, 0.5496], ["C", 0.3348, 0.0007, 0.5501], ["C", 0.1675, 0.168, 0.55], ["C", 0.3356, 0.5001, 0.5503], ["C", 0.4994, 0.8333, 0.5497], ["C", 0.5018, 0.3329, 0.5505], ["C", 0.6673, 0.668, 0.5502], ["C", 0.8347, 0.0014, 0.5507], ["C", 0.6687, 0.1695, 0.5507], ["C", 0.8354, 0.5021, 0.5501], ["C", 0.0009, 0.8354, 0.5501], ["C", 0.0011, 0.3336, 0.5506], ["Si", 0.1664, 0.6664, 0.5111], ["Si", 0.3338, 0.0001, 0.5113], ["Si", 0.1665, 0.1668, 0.5112], ["Si", 0.3339, 0.5, 0.5113], ["Si", 0.4996, 0.8331, 0.5114], ["Si", 0.5004, 0.3329, 0.5114], ["Si", 0.6664, 0.6669, 0.5113], ["Si", 0.8336, 0.0003, 0.5116], ["Si", 0.6671, 0.1673, 0.5116], ["Si", 0.8338, 0.5002, 0.5114], ["Si", 0.9998, 0.8337, 0.5113], ["Si", 0.0, 0.3331, 0.5114], ["C", 0.1667, 0.5, 0.4984], ["C", 0.3333, 0.8333, 0.4984], ["C", 0.1667, 1.0, 0.4984], ["C", 0.3333, 0.3333, 0.4984], ["C", 0.5, 0.6667, 0.4984], ["C", 0.5, 0.1667, 0.4984], ["C", 0.6667, 0.5, 0.4984], ["C", 0.8333, 0.8333, 0.4984], ["C", 0.6667, 1.0, 0.4984], ["C", 0.8333, 0.3333, 0.4984], ["C", 0.0, 0.6667, 0.4984], ["C", 0.0, 0.1667, 0.4984], ["Si", 0.1667, 0.5, 0.4595], ["Si", 0.3333, 0.8333, 0.4595], ["Si", 0.1667, 1.0, 0.4595], ["Si", 0.3333, 0.3333, 0.4595], ["Si", 0.5, 0.6667, 0.4595], ["Si", 0.5, 0.1667, 0.4595], ["Si", 0.6667, 0.5, 0.4595], ["Si", 0.8333, 0.8333, 0.4595], ["Si", 0.6667, 1.0, 0.4595], ["Si", 0.8333, 0.3333, 0.4595], ["Si", 0.0, 0.6667, 0.4595], ["Si", 0.0, 0.1667, 0.4595], ["C", 0.1667, 0.6667, 0.4466], ["C", 0.3333, 0.0, 0.4466], ["C", 0.1667, 0.1667, 0.4466], ["C", 0.3333, 0.5, 0.4466], ["C", 0.5, 0.8333, 0.4466], ["C", 0.5, 0.3333, 0.4466], ["C", 0.6667, 0.6667, 0.4466], ["C", 0.8333, 0.0, 0.4466], ["C", 0.6667, 0.1667, 0.4466], ["C", 0.8333, 0.5, 0.4466], ["C", 0.0, 0.8333, 0.4466], ["C", 0.0, 0.3333, 0.4466], ["Si", 0.1667, 0.6667, 0.4078], ["Si", 0.3333, 0.0, 0.4078], ["Si", 0.1667, 0.1667, 0.4078], ["Si", 0.3333, 0.5, 0.4078], ["Si", 0.5, 0.8333, 0.4078], ["Si", 0.5, 0.3333, 0.4078], ["Si", 0.6667, 0.6667, 0.4078], ["Si", 0.8333, 0.0, 0.4078], ["Si", 0.6667, 0.1667, 0.4078], ["Si", 0.8333, 0.5, 0.4078], ["Si", 0.0, 0.8333, 0.4078], ["Si", 0.0, 0.3333, 0.4078], ["C", 1.0, 0.5, 0.395], ["C", 0.1667, 0.8333, 0.395], ["C", 0.0, 0.0, 0.395], ["C", 0.1667, 0.3333, 0.395], ["C", 0.3333, 0.6667, 0.395], ["C", 0.3333, 0.1667, 0.395], ["C", 0.5, 0.5, 0.395], ["C", 0.6667, 0.8333, 0.395], ["C", 0.5, 1.0, 0.395], ["C", 0.6667, 0.3333, 0.395], ["C", 0.8333, 0.6667, 0.395], ["C", 0.8333, 0.1667, 0.395], ["Si", 1.0, 0.5, 0.3561], ["Si", 0.1667, 0.8333, 0.3561], ["Si", 0.0, 0.0, 0.3561], ["Si", 0.1667, 0.3333, 0.3561], ["Si", 0.3333, 0.6667, 0.3561], ["Si", 0.3333, 0.1667, 0.3561], ["Si", 0.5, 0.5, 0.3561], ["Si", 0.6667, 0.8333, 0.3561], ["Si", 0.5, 1.0, 0.3561], ["Si", 0.6667, 0.3333, 0.3561], ["Si", 0.8333, 0.6667, 0.3561], ["Si", 0.8333, 0.1667, 0.3561], ["C", 0.1667, 0.6667, 0.3431], ["C", 0.3333, 0.0, 0.3431], ["C", 0.1667, 0.1667, 0.3431], ["C", 0.3333, 0.5, 0.3431], ["C", 0.5, 0.8333, 0.3431], ["C", 0.5, 0.3333, 0.3431], ["C", 0.6667, 0.6667, 0.3431], ["C", 0.8333, 0.0, 0.3431], ["C", 0.6667, 0.1667, 0.3431], ["C", 0.8333, 0.5, 0.3431], ["C", 0.0, 0.8333, 0.3431], ["C", 0.0, 0.3333, 0.3431], ["H", 0.1667, 0.6667, 0.3211], ["H", 0.3333, 0.0, 0.3211], ["H", 0.1667, 0.1667, 0.3211], ["H", 0.3333, 0.5, 0.3211], ["H", 0.5, 0.8333, 0.3211], ["H", 0.5, 0.3333, 0.3211], ["H", 0.6667, 0.6667, 0.3211], ["H", 0.8333, 0.0, 0.3211], ["H", 0.6667, 0.1667, 0.3211], ["H", 0.8333, 0.5, 0.3211], ["H", 0.0, 0.8333, 0.3211], ["H", 0.0, 0.3333, 0.3211], ["Si", 0.9928, 0.496, 0.9999], ["Si", 0.1631, 0.8294, 0.9998], ["Si", 0.0004, 0.9997, 0.0006], ["Si", 0.1664, 0.3338, 0.998], ["Si", 0.3328, 0.6646, 0.9991], ["Si", 0.3318, 0.1615, 0.002], ["Si", 0.4968, 0.4988, 0.9996], ["Si", 0.6665, 0.8338, 0.9995], ["Si", 0.4991, 0.9992, 0.9998], ["Si", 0.665, 0.3343, 0.0004], ["Si", 0.8312, 0.6695, 0.0017], ["Si", 0.834, 0.1641, 0.001], ["C", 0.1636, 0.6627, 0.0117], ["C", 0.3313, 0.9949, 0.0134], ["C", 0.1664, 0.1674, 0.0126], ["C", 0.3316, 0.4988, 0.0124], ["C", 0.4992, 0.8326, 0.0123], ["C", 0.4979, 0.3323, 0.013], ["C", 0.6626, 0.666, 0.0129], ["C", 0.8329, 0.9978, 0.0132], ["C", 0.6665, 0.1669, 0.0124], ["C", 0.8309, 0.5005, 0.0134], ["C", 0.0003, 0.834, 0.0135], ["C", 0.9998, 0.3333, 0.0124], ["Si", 0.166, 0.6657, 0.0512], ["Si", 0.3328, 0.9984, 0.0519], ["Si", 0.1664, 0.1672, 0.0515], ["Si", 0.3328, 0.4995, 0.0513], ["Si", 0.4999, 0.833, 0.0513], ["Si", 0.4997, 0.3335, 0.0518], ["Si", 0.6653, 0.6665, 0.0517], ["Si", 0.8331, 0.9991, 0.0518], ["Si", 0.6665, 0.1667, 0.0515], ["Si", 0.8329, 0.4998, 0.0519], ["Si", 0.0004, 0.8337, 0.0519], ["Si", 0.0005, 0.3337, 0.0514], ["C", 0.1667, 0.5, 0.0645], ["C", 0.3333, 0.8333, 0.0645], ["C", 0.1667, 1.0, 0.0645], ["C", 0.3333, 0.3333, 0.0645], ["C", 0.5, 0.6667, 0.0645], ["C", 0.5, 0.1667, 0.0645], ["C", 0.6667, 0.5, 0.0645], ["C", 0.8333, 0.8333, 0.0645], ["C", 0.6667, 1.0, 0.0645], ["C", 0.8333, 0.3333, 0.0645], ["C", 0.0, 0.6667, 0.0645], ["C", 0.0, 0.1667, 0.0645], ["Si", 0.1667, 0.5, 0.1035], ["Si", 0.3333, 0.8333, 0.1035], ["Si", 0.1667, 1.0, 0.1035], ["Si", 0.3333, 0.3333, 0.1035], ["Si", 0.5, 0.6667, 0.1035], ["Si", 0.5, 0.1667, 0.1035], ["Si", 0.6667, 0.5, 0.1035], ["Si", 0.8333, 0.8333, 0.1035], ["Si", 0.6667, 1.0, 0.1035], ["Si", 0.8333, 0.3333, 0.1035], ["Si", 0.0, 0.6667, 0.1035], ["Si", 0.0, 0.1667, 0.1035], ["C", 0.1667, 0.6667, 0.1164], ["C", 0.3333, 0.0, 0.1164], ["C", 0.1667, 0.1667, 0.1164], ["C", 0.3333, 0.5, 0.1164], ["C", 0.5, 0.8333, 0.1164], ["C", 0.5, 0.3333, 0.1164], ["C", 0.6667, 0.6667, 0.1164], ["C", 0.8333, 0.0, 0.1164], ["C", 0.6667, 0.1667, 0.1164], ["C", 0.8333, 0.5, 0.1164], ["C", 0.0, 0.8333, 0.1164], ["C", 0.0, 0.3333, 0.1164], ["Si", 0.1667, 0.6667, 0.1552], ["Si", 0.3333, 0.0, 0.1552], ["Si", 0.1667, 0.1667, 0.1552], ["Si", 0.3333, 0.5, 0.1552], ["Si", 0.5, 0.8333, 0.1552], ["Si", 0.5, 0.3333, 0.1552], ["Si", 0.6667, 0.6667, 0.1552], ["Si", 0.8333, 0.0, 0.1552], ["Si", 0.6667, 0.1667, 0.1552], ["Si", 0.8333, 0.5, 0.1552], ["Si", 0.0, 0.8333, 0.1552], ["Si", 0.0, 0.3333, 0.1552], ["C", 1.0, 0.5, 0.168], ["C", 0.1667, 0.8333, 0.168], ["C", 0.0, 0.0, 0.168], ["C", 0.1667, 0.3333, 0.168], ["C", 0.3333, 0.6667, 0.168], ["C", 0.3333, 0.1667, 0.168], ["C", 0.5, 0.5, 0.168], ["C", 0.6667, 0.8333, 0.168], ["C", 0.5, 1.0, 0.168], ["C", 0.6667, 0.3333, 0.168], ["C", 0.8333, 0.6667, 0.168], ["C", 0.8333, 0.1667, 0.168], ["Si", 1.0, 0.5, 0.2069], ["Si", 0.1667, 0.8333, 0.2069], ["Si", 0.0, 0.0, 0.2069], ["Si", 0.1667, 0.3333, 0.2069], ["Si", 0.3333, 0.6667, 0.2069], ["Si", 0.3333, 0.1667, 0.2069], ["Si", 0.5, 0.5, 0.2069], ["Si", 0.6667, 0.8333, 0.2069], ["Si", 0.5, 1.0, 0.2069], ["Si", 0.6667, 0.3333, 0.2069], ["Si", 0.8333, 0.6667, 0.2069], ["Si", 0.8333, 0.1667, 0.2069], ["C", 0.1667, 0.6667, 0.2199], ["C", 0.3333, 0.0, 0.2199], ["C", 0.1667, 0.1667, 0.2199], ["C", 0.3333, 0.5, 0.2199], ["C", 0.5, 0.8333, 0.2199], ["C", 0.5, 0.3333, 0.2199], ["C", 0.6667, 0.6667, 0.2199], ["C", 0.8333, 0.0, 0.2199], ["C", 0.6667, 0.1667, 0.2199], ["C", 0.8333, 0.5, 0.2199], ["C", 0.0, 0.8333, 0.2199], ["C", 0.0, 0.3333, 0.2199], ["H", 0.1667, 0.6667, 0.2418], ["H", 0.3333, 0.0, 0.2418], ["H", 0.1667, 0.1667, 0.2418], ["H", 0.3333, 0.5, 0.2418], ["H", 0.5, 0.8333, 0.2418], ["H", 0.5, 0.3333, 0.2418], ["H", 0.6667, 0.6667, 0.2418], ["H", 0.8333, 0.0, 0.2418], ["H", 0.6667, 0.1667, 0.2418], ["H", 0.8333, 0.5, 0.2418], ["H", 0.0, 0.8333, 0.2418], ["H", 0.0, 0.3333, 0.2418], ["O", 0.7244, 0.0778, 0.9219], ["Hf", 0.3647, 0.1719, 0.6732], ["Hf", 0.6916, 0.54, 0.6234], ["Hf", 0.6671, 0.3832, 0.8861], ["O", 0.6714, 0.7692, 0.7427], ["O", 0.6617, 0.6673, 0.6472], ["O", 0.2758, 0.2486, 0.7685], ["O", 0.4062, 0.5709, 0.7766], ["O", 0.0129, 0.0607, 0.7353], ["O", 0.1659, 0.3369, 0.9646], ["Hf", 0.1522, 0.964, 0.621], ["Hf", 0.8377, 0.5506, 0.9409], ["Sc", 0.5302, 0.6804, 0.9355], ["O", 0.8235, 0.3869, 0.9128], ["O", 0.0866, 0.8526, 0.7439], ["O", 0.0046, 0.9996, 0.9666], ["O", 0.394, 0.0238, 0.6974], ["O", 0.2602, 0.4778, 0.7294], ["O", 0.6632, 0.8423, 0.5962], ["Hf", 0.2813, 0.8906, 0.7315], ["O", 0.4927, 0.4938, 0.9654], ["O", 0.3131, 0.7355, 0.7482], ["O", 0.7695, 0.4158, 0.8494], ["O", 0.9502, 0.6896, 0.9125], ["O", 0.9644, 0.4832, 0.9656], ["Hf", 0.9256, 0.4651, 0.8187], ["O", 0.5073, 0.5636, 0.6996], ["O", 0.024, 0.086, 0.8072], ["O", 0.4105, 0.5038, 0.9096], ["O", 0.1939, 0.1621, 0.6444], ["O", 0.8326, 0.169, 0.5979], ["Hf", 0.2082, 0.5444, 0.7693], ["O", 0.3166, 0.6526, 0.5957], ["O", 0.3364, 0.15, 0.9684], ["O", 0.8344, 0.3284, 0.7902], ["Sc", 0.232, 0.7085, 0.9358], ["O", 0.6605, 0.5698, 0.874], ["O", 0.1641, 0.6726, 0.6497], ["Hf", 0.9767, 0.6846, 0.6727], ["O", 0.0004, 0.4918, 0.5969], ["O", 0.2794, 0.2094, 0.9241], ["O", 0.4687, 0.2939, 0.8708], ["O", 0.3234, 0.4941, 0.6436], ["O", 0.8442, 0.1572, 0.9676], ["O", 0.1867, 0.3246, 0.8786], ["Sc", 0.9866, 0.148, 0.6272], ["Hf", 0.7013, 0.5645, 0.832], ["Hf", 0.4607, 0.6597, 0.7281], ["O", 0.1315, 0.5565, 0.8043], ["O", 0.2764, 0.2218, 0.7026], ["Hf", 0.8929, 0.8438, 0.7346], ["O", 0.3391, 0.0373, 0.7592], ["O", 0.3377, 0.6644, 0.9655], ["O", 0.3167, 0.9995, 0.6473], ["O", 0.5874, 0.4251, 0.8008], ["O", 0.4903, 0.3442, 0.6479], ["O", 0.5004, 0.0033, 0.9663], ["Hf", 0.3398, 0.3348, 0.621], ["O", 0.918, 0.7181, 0.8545], ["Hf", 0.335, 0.8473, 0.6697], ["O", 0.174, 0.3374, 0.5975], ["Hf", 0.0727, 0.1851, 0.8466], ["Hf", 0.1838, 0.2648, 0.7344], ["O", 0.5393, 0.2043, 0.9158], ["Sc", 0.6953, 0.8171, 0.7845], ["O", 0.1652, 0.8336, 0.5952], ["O", 0.1195, 0.4898, 0.9232], ["O", 0.7344, 0.0102, 0.7838], ["O", 0.001, 0.9556, 0.9154], ["O", 0.8309, 0.6779, 0.9685], ["O", 0.2745, 0.2869, 0.8317], ["Hf", 0.4044, 0.4311, 0.868], ["Hf", 0.9624, 0.854, 0.8226], ["O", 0.6618, 0.3463, 0.9665], ["Hf", 0.8443, 0.9863, 0.9372], ["Hf", 0.1704, 0.5346, 0.6234], ["Hf", 0.1573, 0.0163, 0.7746], ["O", 0.8761, 0.7212, 0.7023], ["O", 0.7393, 0.7658, 0.8208], ["Hf", 0.4829, 0.3179, 0.942], ["O", 0.6855, 0.357, 0.5978], ["O", 0.0098, 0.8367, 0.6483], ["Hf", 0.4922, 0.6482, 0.665], ["O", 0.1602, 0.926, 0.8081], ["O", 0.0162, 0.0127, 0.5974], ["O", 0.0657, 0.3233, 0.7639], ["O", 0.8302, 0.5034, 0.6476], ["O", 0.4793, 0.8182, 0.6462], ["O", 0.6495, 0.4879, 0.9222], ["O", 0.4845, 0.544, 0.8333], ["Hf", 0.5136, 0.0079, 0.9267], ["O", 0.9604, 0.2731, 0.8315], ["O", 0.5078, 0.4875, 0.5969], ["Hf", 0.8743, 0.7907, 0.8888], ["Hf", 0.9128, 0.3064, 0.9364], ["O", 0.16, 0.7672, 0.6963], ["Hf", 0.8164, 0.3245, 0.6263], ["Hf", 0.6402, 0.973, 0.6234], ["O", 0.285, 0.921, 0.9205], ["Hf", 0.2041, 0.3554, 0.9218], ["O", 0.0042, 0.3424, 0.6404], ["O", 0.3213, 0.1656, 0.5965], ["O", 0.903, 0.8536, 0.7766], ["O", 0.4358, 0.7646, 0.6963], ["O", 0.4379, 0.7915, 0.9198], ["O", 0.1568, 0.8252, 0.9659], ["Hf", 0.1719, 0.9988, 0.9392], ["O", 0.6754, 0.8399, 0.9654], ["O", 0.8199, 0.0113, 0.6439], ["O", 0.9941, 0.1924, 0.9203], ["O", 0.8273, 0.667, 0.596], ["Hf", 0.909, 0.1908, 0.7915], ["O", 0.6658, 0.1579, 0.6434], ["O", 0.7209, 0.8044, 0.9136], ["Hf", 0.4018, 0.4043, 0.8002], ["O", 0.8861, 0.6225, 0.8081], ["O", 0.5111, 0.0024, 0.5962], ["O", 0.9709, 0.9765, 0.8591]]}, "definitions": "The barrier for holes is the channel's valence edge less the insulator's, and that for electrons is the insulator's conduction edge less the channel's. By our own rule, the glass's valence edge passes over one filled level for every 20 anions, which in oxides usually puts it 0.2 to 0.7 eV under the highest, and with nitrogen can put it further. Its conduction edge passes over up to as many empty levels that are spread over fewer than ten atoms.", "run_times": ["r²SCAN and HSE06 on the channel's crystal (8 atoms): 8 s on 16 vCPUs (Intel Xeon).", "melt, quench and vibrations of the glass with PET-MAD, 6 runs (106 atoms): 2,211 to 2,326 s each on 4 vCPUs (AMD EPYC).", "r²SCAN relaxation of the glass in the DFT code, 6 runs (106 atoms): 157 to 809 s each on 16 vCPUs (AMD EPYC, Intel Xeon).", "levels of the glass in the DFT code, once with HSE06 and twice with dielectric-dependent PBE0, 6 runs (106 atoms): 526 to 819 s each on 16 vCPUs (AMD EPYC, Intel Xeon).", "melt and quench of the insulator on the channel with PET-MAD, 10 runs (286 atoms): 603 to 2,320 s each on 16 vCPUs (AMD EPYC, Intel Xeon).", "r²SCAN relaxation of the stack in the DFT code, 10 runs (382 atoms): 383 to 850 s each on 16 vCPUs (AMD EPYC, Intel Xeon)."]}